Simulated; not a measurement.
{"fragment": "Al(C2H5)3", "formula": "AlC6H15", "face": "Al₃Ti(110)", "about": "Part of a network of reactions for the thermal atomic layer deposition of Al3Ti on itself. The slab was cut from the crystal at rev-vdW-DF2's lattice (a = 3.833, c = 8.610 Å), and is 8.1 Å thick, with its lowest 57% of atoms held and Al outermost. In rev-vdW-DF2 it had the lowest surface energy of 23 endings of 9 low-index faces that aren't polar, each in its smallest cell, at chemical potentials midway between those of the film's equilibria with its two neighbouring solids. In rev-vdW-DF2's tests of this slab with Cl, CO and an adatom, a finer k-mesh than the energies' moved an energy of adsorption by up to 0.03 eV (1.9%), a wider cell (where the site was the same) by 0.007 eV (0.5%), and more held layers by 0.07 eV (4.5%), where the percentages are of those energies' mean size.", "method": "Plane-wave PAW DFT. rev-vdW-DF2 made the structures and vibrations, from starts that learned potentials proposed, and r²SCAN+rVV10, optB88-vdW and RPBE are single points on those structures. optB88-vdW is close kin to rev-vdW-DF2, so their agreement shows little, and RPBE has no dispersion, so it binds large fragments too weakly. A star marks what is adsorbed. Each fragment is alone in its cell on a clean face, where a film that grows is crowded and rough. Energies are electronic, with no zero-point energy unless they say so. The slab is Al66Ti18, with its lowest 48 atoms held, in a cell of 1.40 nm² by 25 Å, with a dipole correction. Its k-mesh is 2×2 shifted for structures and 3×3 shifted for energies, which are extrapolated from a Gaussian smearing of 0.2 eV. Each energy had a search for lower electronic states. rev-vdW-DF2's also tested for a magnet, and the other methods have spin only where it found one. Free molecules and solids were relaxed in rev-vdW-DF2 too, in cells and meshes of their own, and each method has one cutoff for them and the slab. Atoms count as bonded within 1.22 times the sum of their covalent radii plus 0.1 Å, and hollows of different stacking aren't told apart. Wavenumbers are with the slab held still, so by the reduced mass the stretch of a bond to one of its atoms is too low, by up to about half where that atom is much the lighter.", "search": "The learned potential PET-MAD relaxed 112 starts, which were made by bringing the free molecule down onto the face, and as that could put its centre on the slab, 72 more that were docked. It then tried 96 changes to the lowest. Another learned potential relaxed 144 more starts. DFT relaxed 5 of the proposed structures.", "known_errors": ["Against 9 binding energies of H, O and small molecules on Ru, Rh and Ir, derived from measurements, the mean absolute error was 0.33 eV (29% of the mean size) in rev-vdW-DF2, 0.49 (43%) in r²SCAN+rVV10, 0.33 (29%) in optB88-vdW and 0.29 (25%) in RPBE. In rev-vdW-DF2, all of them were too strong. RPBE's error is mostly that of NH₃ and two alkanes, which it binds too weakly or not at all. In rev-vdW-DF2, 7 differences between them of over 0.2 eV (0.61 on average) were 25% off, and 100% had the right sign. So rev-vdW-DF2 missed our pass mark (0.2 eV and 25%, with differences under 50% off and 85% right in sign). Trends between faces are barely tested. No measured case had a halogen, a precursor or a large ligand, or was on Mo or a compound.", "In all 26 whole reactions that were checked against tabulated enthalpies (of metal halides, carbonyls and RuO₄), all four methods put the way from the gaseous precursor to the film too far uphill, by a mean 1.6 to 1.9 eV a molecule (47% to 57% of the mean size). Their spread doesn't show this error, and how it's shared among the steps is unknown.", "A random 75 early fragments were searched again, about three times as hard and from another seed. In rev-vdW-DF2 that found a state over 0.1 eV lower (3% of a mean formation energy) in 6 of them, by at most 0.8 eV. The larger ones among them had had about 50 to 65 starts on PET-MAD, where later ones have 112."], "first_starts_that_became_something_else_on_PET-MAD": {"Al(C2H5)* + 2 C2H5*": 10, "Al(C2H5)2* + C2H5*": 8}, "outcome": "No minimum was found in which it stays whole. In rev-vdW-DF2 the lowest of its starts relaxed to Al(C2H5)* + 2 C2H5*.", "run_times": ["a search for a fragment's poses with the learned potential PET-MAD (106 atoms): 2,169 s on 16 vCPUs (AMD EPYC).", "relaxations with a learned potential, and not DFT (106 atoms): 47 s on one shared H100.", "rev-vdW-DF2 relaxation of a slab, 6 runs (84 to 106 atoms): 22 to 638 s each on 16 vCPUs (AMD EPYC, Intel Xeon).", "rev-vdW-DF2 single point on a slab, with a search for lower electronic states, 2 runs (84 atoms): 16 to 228 s each on 16 vCPUs (AMD EPYC).", "r²SCAN+rVV10 single point on a slab, with a search for lower electronic states (84 atoms): 87 s on 16 vCPUs (AMD EPYC).", "optB88-vdW single point on a slab, with a search for lower electronic states (84 atoms): 23 s on 16 vCPUs (AMD EPYC).", "RPBE single point on a slab, with a search for lower electronic states (84 atoms): 21 s on 16 vCPUs (AMD EPYC)."]}